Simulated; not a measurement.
{"formula": "BN", "space_group": "F-43m", "property": "relaxed structure and ground state", "method": {"name": "r²SCANh", "program": "dft", "in_general": "The crystal is relaxed with density functional theory in a plane-wave PAW code, using r²SCANh, a hybrid of r²SCAN with a tenth of exact exchange, with spin. DFT starts from a learned potential's guess (PET-MAD or PET-OMat) where that lies near the starting structure, and from the starting structure too where the guess goes far. A few collinear magnetic orders are tried wherever a moment survives, and the relaxation keeps the starting symmetry unless such an order lowers it. All this is at 0 K, for perfectly ordered crystals, without zero-point energy, spin–orbit coupling, a Hubbard U or long-range dispersion forces. Here r²SCAN relaxes each crystal first and searches its magnetic orders. r²SCANh then relaxes it again on a coarser k-mesh, and its energy is corrected to the usual mesh by the change that r²SCAN shows between the two. That leaves an error of about 2 meV per atom in an insulator, and up to 20 in a metal. Where both functionals give a crystal no moments and a gap of over 0.15 eV, and r²SCAN shows that the coarser mesh displaces its structure, that is corrected in the same way."}, "values": {"volume_Å3_per_atom": 5.84, "density_g_per_cm3": 3.53, "formation_energy_eV_per_atom": -1.346, "band_gap_eV": 5.76, "least_direct_gap_eV": 10.5, "magnetic_order": "none"}, "structure": {"cell": {"a": 3.602}, "sites": [["B", "4a", 0, 0, 0], ["N", "4c", 0.25, 0.25, 0.25]], "relaxed_in": "r²SCANh", "starting_structure": "a measured one from the Crystallography Open Database", "before_relaxation": {"space_group": "F-43m", "cell": {"a": 3.615}, "sites": [["B", "4a", 0, 0, 0], ["N", "4c", 0.25, 0.25, 0.25]]}}, "measured": ["Measured at an unlisted temperature: a = 3.615 Å (Wyckoff, Crystal Structures, volume 1, 1963; COD 9008834). That crystal was made under high pressure. The relaxed volume is 1.1% smaller."], "notes_on_the_results": {"notes": ["Relaxed BN: space group F-43m, 2 atoms in the primitive cell, 5.84 Å³ per atom, 3.53 g/cm³", "Neighbours: B has 4 N at 1.56 Å. N has 4 B at 1.56 Å.", "Formation energy: −1.346 eV per atom, from α-rhombohedral B (space group R-3m) and N₂ molecules.", "Magnetism: no moments.", "r²SCAN had relaxed the crystal to 5.88 Å³ per atom.", "Band gap (r²SCANh): 5.76 eV, indirect, from Γ to X. The least direct gap is 10.50 eV, at Γ. On this structure r²SCAN's gap is 5.01 eV, and its least direct gap is 9.62 eV."]}, "run_times": {"this_calculation": ["r²SCAN single point, 4 runs (2 atoms): from 1 s (15×15×15 k-mesh) to 3 s (9×9×9 k-mesh, spin-polarised) on 4 vCPUs (Intel Xeon), summing to 7 s.", "r²SCAN relaxation (2 atoms, 9×9×9 k-mesh, 4 steps): 2 s on 4 vCPUs (Intel Xeon).", "r²SCANh relaxation (2 atoms, 6×6×6 k-mesh, 4 steps): 14 s on 16 vCPUs (Intel Xeon).", "r²SCAN single point with band energies, 2 runs (2 atoms, 9×9×9 k-mesh): 1 s (bands at 146 k-points) and 2 s (bands at 5 k-points) on 4 vCPUs (Intel Xeon).", "r²SCANh single point with band energies (2 atoms, 432 k-points, bands at 1 k-point): 2 s on 16 vCPUs (Intel Xeon).", "Together these used 5.1 vCPU-minutes."]}}